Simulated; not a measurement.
{"formula": "SrAg2ZnF8", "space_group": "P-1", "property": "orbital make-up of the electronic states", "method": {"name": "r²SCAN, with Löwdin's projections of the states", "program": "our DFT code", "known_error": "In our tests on 61 crystals, our DFT code and VASP agreed within 0.05 eV on a centre and 1 point on a share nine times in ten, but another choice of orbitals often changes a share by 10 to 60% of itself, and typically moves a centre by 0.1 eV, or by 0.3 for an early metal's d and 0.7 for a metal's p."}, "notes": ["Our DFT code projects the states on free atoms' orbitals, made orthogonal by Löwdin's method, and our own script averages over energy, so counts and shares are approximate.", "A shell's centre is the mean energy of the middle 80% of its filled states, over all its element's atoms, and its marks are the means around their 10% and 90% points. Its count includes its share of the bonds, so a formally empty shell has one too.", "What a shell has below the lowest energy that is counted, as in the 2s bands of N, O and F, is left out, so its count can be short.", "In our tests against measurement (in arXiv:1505.05245 and arXiv:2007.11150), r²SCAN put the d states of Zn and Cd 1.6 to 3.2 eV too high.", "Energies are from the valence-band top, and states are counted down to −12 eV, or −17 for Zn 3d. A shell may have gaps between its marks, so its centre is a mean and needn't be a level. Weight in a distant band can pull a mark far out, and the centre too.", "The shares of the highest filled and the lowest empty state are means over any states that are degenerate with them. Those within 0.3 eV can differ, since a flatter band nearby can outweigh that state.", "The rest of the states lies in shells that aren't named, such as most elements' outer s, or in no orbital, as between the atoms. Most metals' empty p shells aren't projected on, so their neighbours' counts and shares take in part of that weight.", "The empty d shell of Sr is projected on for the shares, and not for the counts.", "The d shell of Sr is wide enough to take in part of the neighbours' states, so its weight in the filled states can be too high.", "The remaining notes are on the crystal's structure and ground state.", "r²SCAN can choose the wrong magnetic order, or give one to a crystal that really has none."], "caution": "The crystal's structure or ground state is in some doubt; see the notes after the results.", "values": {"filled_shells": {"Ag 4d": {"electrons_per_atom": 9.3, "centre_eV": -2.37, "lower_mark_eV": -4.8, "upper_mark_eV": -0.7}, "Zn 3d": {"electrons_per_atom": 9.9, "centre_eV": -3.73, "lower_mark_eV": -5.1, "upper_mark_eV": -1.8}, "F 2p": {"electrons_per_atom": 5.7, "centre_eV": -3.07, "lower_mark_eV": -5.0, "upper_mark_eV": -1.2}}, "shares_within_0.3_eV_of_the_valence_band_top_percent": {"F 2p": 51, "Ag 4d": 44, "Zn 3d": 3, "the rest": 2}, "shares_within_0.3_eV_of_the_conduction_band_bottom_percent": {"Ag 4d": 58, "F 2p": 38, "Zn 3d": 1, "the rest": 3}, "shares_of_the_highest_filled_state_percent": {"F 2p": 52, "Ag 4d": 40, "Zn 3d": 5, "the rest": 2}, "shares_of_the_lowest_empty_state_percent": {"Ag 4d": 60, "F 2p": 37, "Sr 4d": 1, "the rest": 3}}, "structure": {"cell": {"a": 4.373, "b": 5.242, "c": 7.431, "alpha": 84.18, "beta": 90.22, "gamma": 87.61}, "sites": [["Ag", "2i", 0.4755, 0.4891, 0.2697], ["Sr", "1a", 0, 0, 0], ["Zn", "1b", 0, 0, 0.5], ["F", "2i", 0.1198, 0.7671, 0.3007], ["F", "2i", 0.1343, 0.766, 0.7356], ["F", "2i", 0.3532, 0.2307, 0.4852], ["F", "2i", 0.4443, 0.2599, 0.9619]], "relaxed_in": "r²SCAN", "starting_structure": "a calculated one from the Alexandria database"}, "ground_state": {"method": "r²SCAN", "program": "our DFT code", "energy_above_hull_meV_per_atom": 60, "magnetic_order": "antiferromagnetic"}, "notes_on_the_results": {"notes": ["The remaining notes are on the crystal's structure and ground state.", "Without a U, the gap in r²SCAN of a compound with moments on an open d shell can be several times too narrow."]}, "run_times": {"this_property": ["Our DFT code, r²SCAN single point with density of states, 2 runs (24 atoms, 54 k-points, 637-point k-mesh for the density of states, spin-polarised): 93 s to 1.8 min each on 16 vCPUs (AMD EPYC).", "Of these, the runs added for the analysis of the shells (methods run: r²SCAN) used 29 vCPU-minutes.", "Of these, the runs added for the analysis of the band edges (methods run: r²SCAN) used 25 vCPU-minutes.", "A calculation may also rest on runs that weren't added for it."]}}